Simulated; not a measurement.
{"formula": "Cs3Sn4Cl12", "space_group": "Im-3m", "property": "optical response and colour of a metal", "method": {"name": "r²SCAN+rVV10", "program": "dft", "known_error": "In our tests on 21 metals, its reflectance near 633 nm missed the measured one by 4 percentage points in the median, but by 19 to 28 in copper, TiN and AuAl₂, and in an earlier test by 38 in VN."}, "notes": ["The spectrum is that of independent particles, without local fields or spin–orbit coupling. The free electrons' damping isn't calculated, but taken as 0.1 eV. The transitions between bands are smeared by 0.1 eV, and their lifetimes, which would smooth peaks and dips, are left out.", "A reflectance is a flat surface's at normal incidence, and the colour is that of its mirror reflection in daylight. They and ε are means over polarisations. The film is free-standing and has that mean ε, and the sunlight is AM1.5G. The sphere is far smaller than the wavelength, and a value for a range is a mean over photon energy.", "The lowest plasmon is taken as the first energy at which ε₁ rises through zero with an ε₂ under 2, or under 5 if that zero is sharp. The strongest peak of energy loss can lie far higher."], "caution": "The crystal's structure or ground state is in some doubt; see the notes after the results.", "structure": {"cell": {"a": 10.848}, "sites": [["Cs", "6b", 0, 0.5, 0.5], ["Sn", "8c", 0.25, 0.25, 0.25], ["Cl", "24h", 0, 0.2558, 0.2558]], "relaxed_in": "r²SCAN+rVV10", "starting_structure": "a calculated one from the Alexandria database"}, "values": {"unscreened_plasma_energy_of_free_electrons_eV": 2.2, "lowest_plasmon_eV": 1.08, "interband_onset_eV": 2.57, "width_of_clear_window_above_plasmon_eV": 1.49, "reflectance_percent": {"450 nm": 21, "550 nm": 13, "633 nm": 10, "650 nm": 9}, "permittivity_at_633_nm": {"ε1": 3.6, "ε2": 0.07}, "interband_ε2": {"0.5 eV": 0.15, "0.75 eV": 0.08, "1 eV": 0.05, "1.25 eV": 0.03, "1.5 eV": 0.02, "2 eV": 0.01, "3 eV": 3.6, "5 eV": 1.4}, "colour_CIELAB": {"L*": 43, "a*": -1, "b*": -16, "C*": 16}, "sunlight_absorbed_by_an_opaque_piece_percent": 79, "daylight_through_a_10_nm_film_percent": 94, "absorption_of_a_small_sphere_in_water_um2_per_um3": {"400 to 700 nm": 4.3, "700 to 1350 nm": 2.6}, "mean_interband_ε2_from_800_to_2500_nm": 0.06}, "ground_state": {"method": "r²SCAN+rVV10", "program": "dft", "energy_above_hull_meV_per_atom": 62, "magnetic_order": "none"}, "notes_on_the_results": {"notes": ["With the transitions between bands, the lowest plasmon lies at 1.08 eV, where the mean ε₁ rises through zero and ε₂, with the free electrons' part, is 0.43.", "Up to 8 eV, the mean ε₂ of the transitions between bands has local peaks of 3.7 at 3.2 eV and 2.6 at 6.1 eV. It first reaches 1 at 2.57 eV. It stays under 1 from the plasmon up to 2.57 eV, which is a clear window of 1.49 eV.", "Between 0.5 and 5 eV, a small sphere of it in water absorbs with its most prominent peak at 0.80 eV, where its cross-section for each volume is 85 μm² per μm³ and ε is −3.5 + 1.0i. The sphere's plasmon needs ε₁ near −3.5 and a small ε₂.", "The remaining notes are on the crystal's structure and ground state.", "In our runs, under 1% of the halogen-rich crystals that began from a measured structure were metals without moments. So the real crystal may distort, split its valences or take moments, and have a gap, though HSE06 seldom opened one in such a metal's own structure."]}, "run_times": {"this_property": ["r²SCAN+rVV10 single point with independent-particle optics (19 atoms, 5×5×5 k-mesh, 253 bands, k·p interpolation between the k-points): 41 s on 16 vCPUs (Intel Xeon)."]}}